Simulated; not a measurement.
{"formula": "CsDyS4", "space_group": "P4/nbm", "property": "doping limits", "method": {"name": "r²SCAN+rVV10 supercells of the charged native defects, at one k-point, corrected for their size, and set against HSE06's band edges", "program": "VASP 6.6.1, with our DFT code for the band edges and the permittivity, and pydefect 0.10.1 for the correction", "known_error": "Where two crystals' limits differed by 0.75 eV or more, the one with the lower value had reached the higher measured carrier density in 26 of 26 p-type pairs, mostly against three oxides, and 36 of 47 n-type ones, and in wide gaps the limits can be too hopeful by 0.7 eV or more."}, "notes": ["A limit is the Fermi level at which the first of these native defects costs nothing, and says nothing of whether a dopant dissolves or is shallow.", "The remaining notes are on the crystal's structure and ground state.", "Dy is calculated as trivalent, with its 4f electrons held in the core, so their moment and levels are left out. Its PAW file is pslibrary's, regenerated with an added f projector that was set by agreement with VASP.", "The gap in r²SCAN+rVV10 is typically 20 to 30% too narrow, by our tests."], "values": {"host_band_gap_eV": 1.99, "p_type_limit_above_valence_band_eV": -1.32, "n_type_limit_below_conduction_band_eV": 1.35, "growth_for_these_limits": "the only one that competing phases leave"}, "structure": {"origin_choice": 2, "cell": {"a": 5.931, "c": 8.568}, "sites": [["Cs", "2a", 0.25, 0.25, 0], ["Dy", "2b", 0.25, 0.25, 0.5], ["S", "8m", 0.1245, 0.8755, 0.3125]], "relaxed_in": "r²SCAN+rVV10", "starting_structure": "a calculated one from the Alexandria database"}, "ground_state": {"method": "r²SCAN+rVV10", "program": "our DFT code", "energy_above_hull_meV_per_atom": 2, "magnetic_order_without_4f_moments": "none"}, "notes_on_the_results": {"notes": ["The limits are from vacancies of Cs, Dy and S; the vacancy of a whole S₂ group; interstitial Cs, Dy and S; the antisites Cs on S, Dy on Cs, Dy on S, S on Cs, S on Dy and Cs on Dy. Net charges are in brackets, with any spin. The elements' usual charges are no guide here, so each is taken with its electrons paired at growing charges of both signs, up to one that is too great for it, and beyond 4 only as far as its ions' full charges lead. One that involves only Cs or Dy keeps its usual charge, though. Unpaired electrons are tried where one of those states has a level for them. A listed state needn't be the defect's stable one anywhere in the gap, and at a high charge may include carriers that the host traps beside it. A defect that rebuilds its bonds in a way that wasn't calculated may cost less, which would make a limit too hopeful. No group was calculated as an interstitial. The supercell has 48 atoms, and its images lie 11.9 Å apart. There, at one mean-value k-point, away from Γ, VASP relaxed 80 defect structures with PBEsol, and then, with r²SCAN+rVV10, each defect's best at each charge that it held. A relaxation stops, often at its first step in the second functional, once it is predicted to gain under 4 meV more in the first or 8 meV in the second, and that gain is counted. One that runs out of steps may have up to 50 meV left. The size correction (after Kumagai and Oba) uses a static permittivity of 7.0 to 10.0 by axis.", "Aligned by the mean electrostatic potential, HSE06's valence-band top lies 0.34 eV below r²SCAN+rVV10's, and its conduction-band bottom 0.28 eV above r²SCAN+rVV10's, whose gap is 1.37 eV with the supercell's settings. The 4f electrons of Dy are held in the core, so any band edge, level or trapping that they would bring is left out. The chemical potentials are bounded by the crystal's competing phases, calculated in our DFT code with r²SCAN+rVV10 at 0 K. Any lower form of its own formula is ignored. These energies put the crystal 2 meV per atom above its competing phases of other formulas, which is within the functional's error, so it is taken as level with them, which narrows the chemical potentials' range or fixes them.", "p-type limit: −1.32 eV, counted from the valence-band top into the gap, and so inside the band. Only with the Fermi level there would the S₂ vacancy (2+) cost nothing. This is with chemical potentials, counted from the elements at 0 K, of −2.54 eV for Cs, −6.03 eV for Dy and −0.08 eV for S, in equilibrium with solid Cs₂S₅ from the Materials Project, solid Dy₆S₁₁ (structure by analogy) and solid CsDyS₂ from the Materials Project. The limit depends on how stable solid Dy₆S₁₁ really is, for which only a predicted structure was used.", "In that growth, with the Fermi level at the valence-band top, the formation energies, in the order in which the donors would pin it, are 2.64 eV for the S₂ vacancy (2+), 3.90 eV for Dy on Cs (2+), 6.21 eV for Dy on S (3+), 6.95 eV for interstitial Dy (3+), 2.69 eV for interstitial Cs (+), 3.12 eV for Cs on S (+), 6.34 eV for Dy on S (2+, spin 1/2), 6.84 eV for interstitial Dy (2+, spin 1/2), 3.42 eV for S on Dy (+), 4.57 eV for Dy on Cs (+, spin 1/2) and 5.88 eV for Dy on S (+). Where a defect costs more at a greater charge, by these energies it never takes that charge with the Fermi level in the gap. Around the S₂ vacancy (2+), its 4 nearest S (at first 3.14 to 3.37 Å away) move by 0.1 to 0.4 Å inwards, and its 4 nearest Dy (at first 3.37 Å away) move about 0.2 Å outwards, counted from where the group's middle was.", "n-type limit: 1.35 eV, counted from the conduction-band bottom into the gap. With the Fermi level there, the Cs vacancy (−) costs nothing. This is in the same growth. The limit depends on how stable solid Dy₆S₁₁ really is, for which only a predicted structure was used.", "In that growth, with the Fermi level at the conduction-band bottom, the formation energies, in the order in which the acceptors would pin it, are −1.35 eV for the Cs vacancy (−), −0.58 eV for S on Cs (−), −1.72 eV for the Dy vacancy (3−), −0.86 eV for Cs on Dy (2−), −0.71 eV for S on Cs (2−, spin 1/2), −0.99 eV for S on Dy (3−), −0.33 eV for S on Cs (3−), −0.25 eV for S on Dy (4−, spin 1/2), −0.02 eV for S on Dy (5−), 0.14 eV for S on Dy (2−, spin 1/2), 0.51 eV for the S vacancy (3−, spin 1/2), 0.72 eV for the S vacancy (4−), 0.36 eV for the S vacancy (2−), 0.83 eV for the S₂ vacancy (4−), 0.48 eV for interstitial S (2−), 0.76 eV for the S₂ vacancy (3−, spin 1/2), 0.88 eV for interstitial S (3−, spin 1/2), 0.63 eV for the S₂ vacancy (2−), 2.05 eV for interstitial S (4−), 0.67 eV for interstitial S (−, spin 1/2), 0.94 eV for S on Dy (−), 1.64 eV for the S₂ vacancy (−, spin 1/2), 5.07 eV for Dy on S (3−), 5.35 eV for Dy on S (2−, spin 1/2), 3.92 eV for Cs on S (−) and 5.45 eV for Dy on S (−). Where a defect costs more at a greater charge, by these energies it never takes that charge with the Fermi level in the gap. For Cs on S (3−) and a lower form of Dy on S (3−) there is only a rough estimate from PBEsol, by which each would pin the Fermi level later. Around the Cs vacancy (−), its 8 nearest S (at first 3.56 Å away) move about 0.05 Å outwards, its 4 nearest Cs (at first 4.19 Å away) move about 0.3 Å inwards, and its 2 nearest Dy (at first 4.28 Å away) move by under 0.05 Å on average.", "The S vacancy (2+), the S vacancy (+), the S₂ vacancy (4+), the S₂ vacancy (3+), interstitial S (2+), interstitial S (+), Cs on S (3+), Cs on S (2+), Dy on S (5+), Dy on S (4+), S on Cs (+), S on Dy (3+) and S on Dy (2+) are left out, since each doesn't hold that charge here, and takes electrons from the valence band or from distant atoms. The S vacancy (−) is left out, since it doesn't hold that charge here, and gives electrons to the conduction band or to distant atoms. Whether a defect holds a charge was tested only in PBEsol or r²SCAN, so a state that is left out might be held with the Fermi level between r²SCAN's band edge and HSE06's. The p-type limit lies beyond r²SCAN's own band edge, so such a state could pin the Fermi level sooner. A hole or an electron in a wide orbital that is made of a band's own states is taken to move with that band's edge from r²SCAN to HSE06. The formation energies above include that change, which is 0.68 eV for S on Dy (+) and 0.56 eV for interstitial S (4−). Far inside a band, a charge state that wasn't calculated can form first. So may one that the defect doesn't hold at the band's edge. Such a limit can therefore be too hopeful, by up to about 1 eV."]}, "run_times": {"this_property": ["Our DFT code, r²SCAN single point, 2 runs (12 atoms): 5 s (36 k-points) and 10 s (150 k-points) on 4 vCPUs (AMD EPYC).", "Our DFT code, r²SCAN single point with band energies (12 atoms, 36 k-points, bands at 65 k-points): 7 s on 16 vCPUs (AMD EPYC).", "Our DFT code, r²SCAN single point with band energies, 2 runs (12 atoms): 7 s (36 k-points, bands at 17 k-points) and 8 s (64 k-points, bands at 4 k-points) on 4 vCPUs (AMD EPYC).", "Our DFT code, HSE06 single point with band energies (12 atoms, 64 k-points, bands at 1 k-point): 84 s on 16 vCPUs (AMD EPYC).", "Our DFT code, r²SCAN DFPT Γ-point phonons, permittivity and Born charges with their ground state (12 atoms, 64 k-points, 64-point k-mesh for the field's response in a reduced basis, 672-point k-mesh for the sum of the electric susceptibility): 3.4 min on 16 vCPUs (AMD EPYC).", "pydefect, finite-size charge corrections, 118 runs: 1 to 3 s each on 4 vCPUs (AMD EPYC), summing to 4.5 min.", "Its runs, timed or not, include those on the perfect crystal, and any on an element, but not those behind its hull of competing phases."]}}